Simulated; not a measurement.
{"subject": "Diffusion of one Nb adatom on bare β-Mo₂N(001)", "series": ["Adatoms on bare β-Mo₂N(001), in which the adatom changes", "Nb adatoms on bare faces of compounds and semiconductors, in which the substrate changes"], "substrate": "The cell has Mo₆₄N₃₂ and one adatom, in 12.01 × 12.01 Å at 90°, and is 21.9 Å high. The slab was cut from the bulk crystal, with 4 atomic layers. The lowest 2 are held at the bulk's places. The best arrangements from annealing with the learned potential PET-MAD-S were at most 0.01 eV lower in DFT. Its lattice constants are r²SCAN+rVV10's. In r²SCAN+rVV10 this slab is slightly lower with weak magnetic moments, which may be an artefact of the functional. The clean slab was relaxed in each semilocal method, also from one random shake, which found nothing lower by over 0.02 eV.", "method": {"rev-vdW-DF2": "Plane-wave PAW in the DFT code, with a cutoff of 510 eV (the middle of a smooth one), 3 × 3 k-points centred on Γ, Gaussian smearing of 0.15 eV extrapolated to zero, and a dipole correction. Sites and saddles were run without spin, unless a test of each found a lower magnetic state. Each site and saddle is converged to 0.03 eV/Å on DFT's own forces, and each saddle's DFT curvature along its path is negative or nearly zero, unless a doubt says otherwise. Forces had an SCF tolerance of 1e-6 eV an atom, which is looser than the default. Each energy had the default, and the program's search for lower electronic states. In a magnetic slab that search keeps the order of the slab's moments.", "r²SCAN+rVV10": "Converged in the same way in the same cell, with a cutoff of 510 eV. Its points began at rev-vdW-DF2's, and it had no search of its own for other sites or paths.", "RPBE": "Converged in the same way in the same cell, with a cutoff of 510 eV. Its points began at rev-vdW-DF2's, and it had no search of its own for other sites or paths.", "search": "The learned potential PET-MAD-S v1.6.0 and then PET-OMAD-S v1.0.0, corrected to this case's 29 rev-vdW-DF2 points, proposed the structures. From 9 unlike places it found 3 sites and traced 3 paths between sites. Exchange with the surface's atoms isn't covered. Every energy here is DFT's, but which sites a saddle joins, and the stability of each point in other directions, rest on that corrected potential.", "left_out": "The energies have no zero-point or thermal part, and no spin–orbit coupling. The cell is neutral, and the surface has no defects but those named."}, "known_errors": ["Against 87 measured barriers on flat faces, mostly of metals, r²SCAN+rVV10's median error is 26% (0.08 eV), more often too high than too low, which misses our mark of 20%. Between cases that share an adatom or a substrate and differ by over 0.1 eV, it has the right order in 169 of 186 pairs, with a mean error of 47% of the mean difference. The measurements have errors too, and those of different laboratories sometimes differ severalfold. Only 9 of them aren't on metals (Ge(001), Si(001), TiO2(110), graphene), and there the median error is 31% (0.09 eV), or 26% in PBEsol.", "Against 26 measured adsorption energies of metal atoms, nearly all on metals, r²SCAN+rVV10's median error is 26% (0.53 eV; always guessing the measured median gives 15%), and it binds too strongly in 21. That misses our mark of 10%.", "A harder search from other starts, begun on another potential, was made for 19 random cases of this sort (4 slower ones, on the less symmetric faces above all, had not ended, and may do worse). It changed 1 of 18 barriers by over 0.03 eV (+0.12 eV), and 3 more had a value in only one of the searches. Rearranged structures are only met by chance, and it met one over 0.1 eV below the usual search's lowest in 4 of those cases. In one its lowest site was 0.1 eV (3%) lower.", "Thicker or wider slabs of this sort weren't tried with an adatom."], "meanings": "An adsorption energy is from the clean slab and the free atom, and is negative where the atom binds. A barrier for hopping is the highest saddle on the lowest route that was found from the adatom's lowest site to a copy of it, less that site's energy. A structure counts as rearranged, and not as a site, if an atom of the slab has left its place, or if the adatom lies over 2 Å below where it would touch the slab from above (by covalent radii).", "doubts": ["Some of these results are doubtful; see the notes after them."], "energies_eV": {"barrier for hopping, in the easiest direction": {"rev-vdW-DF2": 0.675, "r²SCAN+rVV10": 0.643, "RPBE": 0.59}, "adsorption energy": {"rev-vdW-DF2": -5.775, "r²SCAN+rVV10": -5.088, "RPBE": -4.598}, "adsorption energy in the rearranged structure": {"rev-vdW-DF2": -6.461}}, "agreement_between_methods": ["The barrier for hopping spans 0.085 eV among these 3 methods, or 13% of their mean size.", "The adsorption energy spans 1.177 eV among these 3 methods, or 23% of their mean size.", "They agree on the sign of each energy that more than one of them gives."], "rates_per_second": {"about": "At 25, 100, 250 and 400 °C, for crossing one copy of that saddle from the site that its barrier counts from, by transition-state theory with no tunnelling or recrossing. Every method takes rev-vdW-DF2's prefactors, which treat the adatom alone, on a held slab, as a quantum harmonic oscillator. The prefactors haven't been checked against measurements, and an error of 0.1 eV in a barrier changes a rate 49-fold at 25 °C and 5.6-fold at 400 °C.", "hopping, in the easiest direction": {"prefactor": "2.7e12, 2.7e12, 2.7e12, 2.7e12 (from vibrations of 3.4, 3.9 and 5.0 THz at the site, and 4.0 and 6.2 THz across the saddle)", "rev-vdW-DF2": "1.0e1, 2.1e3, 8.5e5, 2.4e7", "r²SCAN+rVV10": "3.6e1, 5.6e3, 1.7e6, 4.1e7", "RPBE": "2.9e2, 2.9e4, 5.6e6, 1.0e8", "fastest_over_slowest": "27, 14, 6.6, 4.3"}}, "routes_in_rev-vdW-DF2": {"barrier for hopping, in the easiest direction": "Routes of this height span the whole plane. On the corrected potential one of them has 2 moves, of 2.6 and 2.6 Å, and advances by (-3.0, -3.0) Å."}, "sites_and_saddles_in_rev-vdW-DF2": {"lowest site": {"nearest_neighbours_A": "2 Mo at 2.58, 2 Mo at 2.61", "height_over_the_clean_slab's_outermost_atom_A": 1.23, "most_displaced_atom_of_the_slab": "N, by 0.11 Å", "adatom's_Bader_charge_e": 0.3, "adatom's_Hirshfeld_moment_muB": 0.0, "change_in_the_work_function_eV": -0.21, "atoms_around_the_adatom_A": "Nb 0.00 0.00 0.00; Mo -1.49 1.49 -1.48; Mo 1.49 -1.49 -1.48; Mo -1.50 -1.50 -1.52; Mo 1.50 1.50 -1.52; Mo 0.00 0.00 -3.28; N -3.09 0.01 -1.28; N 0.01 -3.09 -1.28; N 3.09 -0.01 -1.28; N -0.01 3.09 -1.28; N -1.50 1.50 -3.53; N 1.50 -1.50 -3.53"}, "saddle of the hop": {"energy_over_the_lowest_site_eV": 0.675, "nearest_neighbours_A": "1 Mo at 2.32, 1 N at 2.35, 1 Mo at 2.50", "height_over_the_clean_slab's_outermost_atom_A": 1.46, "most_displaced_atom_of_the_slab": "N, by 0.15 Å", "adatom's_Bader_charge_e": 0.47, "adatom's_Hirshfeld_moment_muB": 0.0, "change_in_the_work_function_eV": -0.25, "adatom's_rough_share_of_the_motion_along_the_path": 0.9, "atoms_around_the_adatom_A": "Nb 0.00 0.00 0.00; Mo -1.41 -0.30 -1.83; N 0.19 -1.86 -1.43; Mo 1.80 -0.27 -1.72; Mo -1.25 2.59 -1.72; N -2.93 1.21 -1.57; Mo 1.61 2.62 -1.78; Mo 0.25 1.22 -3.56; N 3.26 1.21 -1.48; Mo -1.37 -3.35 -1.73; Mo 0.14 -1.82 -3.62; N 1.67 -0.34 -3.76; Mo 1.68 -3.32 -1.81"}, "other site 1": {"energy_over_the_lowest_site_eV": 0.161, "nearest_neighbours_A": "1 N at 1.99, 1 Mo at 2.40, 1 Mo at 2.86, 1 Mo at 2.88", "height_over_the_clean_slab's_outermost_atom_A": 1.54, "most_displaced_atom_of_the_slab": "N, by 0.34 Å", "adatom's_Bader_charge_e": 0.5, "adatom's_Hirshfeld_moment_muB": 0.0, "change_in_the_work_function_eV": -0.29, "atoms_around_the_adatom_A": "Nb 0.00 0.00 0.00; N -0.62 0.60 -1.79; Mo 1.10 -1.11 -1.83; Mo 1.13 1.95 -1.77; Mo -1.97 -1.14 -1.77; Mo -2.04 2.03 -1.94; Mo -0.44 0.42 -3.83; N 2.58 -2.59 -1.61"}, "rearranged structure": {"energy_over_the_lowest_site_eV": -0.686, "nearest_neighbours_A": "1 N at 1.94, 1 Mo at 2.48, 1 Mo at 2.61, 1 Mo at 2.97", "height_over_the_clean_slab's_outermost_atom_A": 1.38, "most_displaced_atom_of_the_slab": "N, by 1.75 Å, with its neighbours 1 Nb at 1.94, 1 Mo at 1.98, 1 Mo at 2.00 Å", "adatom's_Bader_charge_e": 0.67, "adatom's_Hirshfeld_moment_muB": 0.0, "change_in_the_work_function_eV": -0.18, "atoms_around_the_adatom_A": "Nb 0.00 0.00 0.00; N 1.91 -0.14 -0.30; Mo -1.00 1.42 -1.78; Mo -1.09 -1.72 -1.63; Mo 2.09 1.39 -1.59; Mo 2.06 -1.53 -1.70; Mo 0.57 -0.13 -3.48; N -0.94 -1.59 -3.65; N -2.51 2.93 -1.42"}}, "clean_surface": {"work_function_eV": {"rev-vdW-DF2": 4.14, "r²SCAN+rVV10": 3.77, "RPBE": 3.64}, "top_layer's_d_band_centre_from_the_Fermi_level_eV": {"rev-vdW-DF2": {"Mo": -0.27}}, "largest_Hirshfeld_moment_of_an_atom_muB": {"rev-vdW-DF2": 0.0, "r²SCAN+rVV10": 0.51, "RPBE": 0.0}}, "free_atom": {"moment_muB": {"rev-vdW-DF2": 5.0, "r²SCAN+rVV10": 5.0, "RPBE": 5.0}, "has_fractional_occupations_in": ["rev-vdW-DF2"]}, "notes_on_the_results": {"doubts": ["The search met a structure in which the atom has gone beneath the surface, or displaced or reacted with its atoms, and which is 0.69 eV lower in rev-vdW-DF2. So any barriers are those of a metastable adatom, and the barrier to that structure, which wasn't calculated, may be lower.", "The clean slab is magnetic in r²SCAN+rVV10 (up to 0.51 μB on an atom), but not in rev-vdW-DF2 and RPBE. That magnetism may be an error of the functional, which its values then carry."]}, "run_times": ["r²SCAN+rVV10 relaxation of a clean slab (96 atoms): 3,805 s on 16 vCPUs (AMD EPYC).", "rev-vdW-DF2 relaxation of a clean slab, 2 runs (96 atoms): 217 to 707 s each on 16 vCPUs (AMD EPYC).", "search for sites and paths on the learned potential PET-MAD-S v1.6.0 (97 atoms): 475 s on 8 vCPUs (AMD EPYC).", "rev-vdW-DF2 single points that steer the search in the DFT code, 6 runs (97 atoms): 245 to 685 s each on 16 vCPUs (AMD EPYC, AMD EPYC 9755, Intel Xeon, Intel Xeon 6975P-C).", "search for sites and paths on the learned potential PET-OMAD-S v1.0.0, corrected to the DFT points so far, 4 runs (97 atoms): 118 to 347 s each on 8 vCPUs (AMD EPYC, Intel Xeon).", "rev-vdW-DF2 points that settle a minimum, and its search for lower states, in the DFT code, 3 runs (97 atoms): 937 to 1,536 s each on 16 vCPUs (Intel Xeon).", "rev-vdW-DF2 points that settle a saddle, and its search for lower states, in the DFT code (97 atoms): 878 s on 16 vCPUs (AMD EPYC).", "rev-vdW-DF2 single point of a clean slab, with the search for lower states, in the DFT code (96 atoms): 525 s on 16 vCPUs (AMD EPYC).", "rev-vdW-DF2 states of a free atom in the DFT code (1 atoms): 48 s on 8 vCPUs (AMD EPYC).", "rev-vdW-DF2 single points for the adatom's vibrations in the DFT code, 2 runs (97 atoms): 495 to 523 s each on 16 vCPUs (AMD EPYC 9755).", "r²SCAN+rVV10 single point of a clean slab, with the search for lower states, in the DFT code (96 atoms): 1,159 s on 16 vCPUs (AMD EPYC).", "r²SCAN+rVV10 states of a free atom in the DFT code (1 atoms): 89 s on 8 vCPUs (AMD EPYC).", "r²SCAN+rVV10 points that settle a minimum, and its search for lower states, in the DFT code, 2 runs (97 atoms): 962 to 1,220 s each on 32 vCPUs (AMD EPYC).", "r²SCAN+rVV10 points that settle a saddle, and its search for lower states, in the DFT code (97 atoms): 1,284 s on 32 vCPUs (AMD EPYC).", "RPBE relaxation of a clean slab, 2 runs (96 atoms): 234 to 774 s each on 16 vCPUs (AMD EPYC).", "RPBE single point of a clean slab, with the search for lower states, in the DFT code (96 atoms): 645 s on 16 vCPUs (AMD EPYC).", "RPBE states of a free atom in the DFT code (1 atoms): 28 s on 8 vCPUs (AMD EPYC).", "RPBE points that settle a minimum, and its search for lower states, in the DFT code, 2 runs (97 atoms): 695 to 1,982 s each on 16 vCPUs (Intel Xeon).", "RPBE points that settle a saddle, and its search for lower states, in the DFT code (97 atoms): 1,000 s on 16 vCPUs (Intel Xeon)."]}